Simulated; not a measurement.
{"formula": "La2Mg16Al", "space_group": "R3m", "property": "plasma frequency and Fermi velocity", "method": {"name": "r²SCAN", "program": "The DFT code and BoltzTraP2 26.3.1", "known_error": "In our tests on 28 metals, its plasma frequencies missed the measured ones by 13% in the median and were mostly too high, most of all in the magnets Fe and FeSn, at 1.7 and 2.6 times the measured."}, "notes": ["BoltzTraP2 interpolated the bands from 396 irreducible k-points. The sums over the Fermi surface are at 300 K, without spin–orbit coupling. The plasma frequency is Drude's, unscreened. All electrons are taken to have one mean free path λ, which isn't calculated. Correlations that make electrons heavier are left out."], "values": {"plasma_frequency_eV": 2.75, "rms_fermi_velocity_1e5_m_per_s": 4.93, "resistivity_times_mean_free_path_1e-16_ohm_m2": 34.7, "lowest_plasma_frequency_eV": 2.71, "highest_plasma_frequency_eV": 2.82, "resistivity_times_mean_free_path_along_best_axis_1e-16_ohm_m2": 31.3, "resistivity_times_mean_free_path_along_worst_axis_1e-16_ohm_m2": 36.7}, "structure": {"cell": {"a": 10.263, "c": 15.171}, "sites": [["La", "3a", 0, 0, 0], ["La", "3a", 0, 0, 0.346], ["Mg", "3a", 0, 0, 0.5845], ["Mg", "9b", 0.1642, 0.8358, 0.161], ["Mg", "9b", 0.1678, 0.8322, 0.5077], ["Mg", "9b", 0.1684, 0.8316, 0.8545], ["Mg", "18c", 0.0351, 0.3684, 0.3413], ["Al", "3a", 0, 0, 0.7769]], "relaxed_in": "r²SCAN", "starting_structure": "a calculated one from the Alexandria database"}, "ground_state": {"method": "r²SCAN", "program": "dft", "energy_above_hull_meV_per_atom": 19, "magnetic_order": "none"}, "notes_on_the_results": {"notes": ["The plasma frequency is 2.71 eV in the ab plane and 2.82 along c, with a root mean square of 2.75. On their own k-mesh, these sums have 0.29 states per eV and atom at the Fermi level.", "The resistivity times λ is 36.7 × 10⁻¹⁶ Ω m² in the ab plane and 31.3 along c, with a harmonic mean of 34.7."]}, "run_times": {"this_property": ["r²SCAN single point with band energies, 7 runs (19 atoms, 108 k-points): from 15 s (bands at 26 k-points) to 78 s (bands at 320 k-points) on 16 vCPUs (AMD EPYC), summing to 5.7 min.", "BoltzTraP2, band interpolation and Boltzmann transport, 4 runs (19 atoms): from 2 s (6 bands, 26 irreducible k-points) to 4 s (8 bands, 396 irreducible k-points) on 4 vCPUs (AMD EPYC), summing to 11 s.", "Together these used 92 vCPU-minutes."]}}